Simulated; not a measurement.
{"formula": "Sb2Se3", "space_group": "Pnma", "property": "point defect", "of": {"defect": "Ga on Sb's site", "site": ["Sb", "4c", 0.3552, 0.25, 0.9615]}, "method": {"name": "DD-RSH-CAM supercell at one k-point, with the atoms relaxed from where r²SCAN+rVV10 left them after a search in PBEsol, and corrected for its size, with r²SCAN+rVV10's changes of energy in a larger supercell of 120 atoms", "program": "VASP 6.6.1, with our DFT code for the band gap and the permittivities, and pydefect 0.10.1 for the correction", "known_error": "This sort of defect wasn't checked systematically, but donors' levels deeper than 0.1 eV were 0.4 eV from measured ones on average, and anion vacancies' 0.2 eV; those tests had no larger supercell and no relaxation in the hybrid. This method failed a later check on impurities of many sorts, though it would have passed without the cases in Ge. It missed 6 of 24 measured levels, and we allowed at most a fifth. With each missed one put at a band edge, it was off by 19% of the gap on average, and a guess of mid-gap by 28%. That leaves out 82 more, which it hadn't settled or hadn't been run for. Of the 17 in hosts other than Ge it missed 3, and was off by 14%, against that guess's 25%."}, "notes": ["Only the nearest neighbours are listed, so longer bonds may be left out. An element's sites are numbered in the order in which the structure lists them.", "The remaining notes are on the crystal's structure and ground state.", "Without spin–orbit coupling, a narrow gap in r²SCAN+rVV10 of a compound of Sb, Te, Hg or Tl can be too wide as well as too narrow."], "caution": "Some of these results are doubtful; see the notes after them.", "structure": {"cell": {"a": 12.011, "b": 3.989, "c": 11.603}, "sites": [["Sb", "4c", 0.0302, 0.25, 0.1709], ["Sb", "4c", 0.3552, 0.25, 0.9615], ["Se", "4c", 0.0531, 0.25, 0.6287], ["Se", "4c", 0.2104, 0.25, 0.306], ["Se", "4c", 0.3721, 0.25, 0.5542]], "relaxed_in": "r²SCAN+rVV10", "starting_structure": "a measured one from the Crystallography Open Database"}, "values": {"host_band_gap_eV": 1.38, "stable_charges": [0, -2], "further_charges_may_be_stable": true, "transition_levels": [{"charges": "0/-2", "above_valence_band_eV": 1.27, "below_conduction_band_eV": 0.11}]}, "ground_state": {"method": "r²SCAN+rVV10", "program": "our DFT code", "energy_above_hull_meV_per_atom": 0, "magnetic_order": "none"}, "notes_on_the_results": {"notes": ["Charges from 0 to −2 were calculated, in a supercell of 60 atoms whose images lie 11.6 Å apart. There, at one mean-value k-point, away from Γ, VASP relaxed 38 defect structures with PBEsol, and then, with r²SCAN+rVV10, the best at each charge that the defect held. A relaxation stops, often at its first step in the second functional, once it is predicted to gain under 4 meV more in the first or 8 meV in the second, and that gain is counted. One that runs out of steps may have up to 50 meV left. The size correction (after Kumagai and Oba) uses a static permittivity of 13 to 111 by axis. Each of two sites of Sb had its own search through the charges. The numbers here are for the site Sb2, on which the defect costs least in r²SCAN+rVV10, to within 0.05 eV, at a charge of 0.", "VASP then relaxed the perfect cell and three of the defect's structures in DD-RSH-CAM, on the same lattice but without dispersion forces. The perfect cell's atoms moved by up to 0.07 Å, which gained 0.55 eV, and the defect's structures were given the same moves beforehand. The valence-band top is the perfect cell's highest level, moved by r²SCAN's step from its k-point to the true top. The gap of 1.38 eV is DD-RSH-CAM's by our DFT code on r²SCAN's structure, plus the 0.04 eV by which relaxing widened it at the cell's k-point. These values leave out spin–orbit coupling, which narrows the ground state's gap by 0.08 eV. DD-RSH-CAM's share of exact exchange falls from 100% at short range to 7% at long range, which is the inverse of the crystal's electronic permittivity, and is half way between at 0.4 Å.", "With r²SCAN+rVV10, VASP also relaxed the states that are stable or nearly so in a larger supercell, of 120 atoms whose images lie 16.7 Å apart, and corrected them likewise. That changed their energies by −0.01 eV at 0, +0.01 eV at −1 and +0.04 eV at −2. DD-RSH-CAM wasn't run in that cell, and its energies at those charges are given the same changes.", "As the Fermi level rises through the gap, the defect's charge goes from 0 to −2. (0/−2) lies 1.27 eV above the valence-band top and 0.11 eV below the conduction-band bottom. It takes more than one electron at once (negative U), and there the charge −1 lies 0.19 eV higher. No positive state was found to be stable in the gap.", "Counting from the valence-band top, the study from r²SCAN+rVV10's energies, in HSE06's gap of 1.4 eV, has (0/−2) at 1.20 eV. That puts (0/−2) 0.21 eV below HSE06's conduction-band bottom.", "At a charge of −2, it has 7 Se at 2.80 to 3.30 Å, where Sb had 5 Se at 2.54 to 2.95 Å, and lies 0.3 Å off the site. At a charge of 0, it has 4 Se at 2.38 to 2.51 Å, where Sb had 5 Se at 2.54 to 2.95 Å (of which 1 Se is now 3.42 Å away), and lies 0.8 Å off the site.", "The defect's own relaxation in DD-RSH-CAM gained 0.05 eV at 0, 0.03 eV at −1 and 0.06 eV at −2.", "The following capture's numbers are only for information, and aren't settled, since one of its two states isn't counted as stable. At a charge of −2 the defect can capture a hole from the valence-band top, which frees 1.08 eV. The atoms then move, by 8.4 amu^½ Å in mass-weighted distance, and give 0.57 eV to phonons, so the emission peaks at 0.51 eV. Of that relaxation, 0.09 eV is the correction for the cell's size, mostly for the ions' polarisation beyond it. The motion and its forces are only those within the cell. By the forces that set off that motion, the phonons' mean energy is 12 meV, and so the Huang–Rhys factor is 46. That makes the band 0.20 eV wide at half its height in the cold, and 0.41 eV at 300 K. The two states' parabolas cross 0.11 eV up, which is the classical barrier to capture without light. Any error in DD-RSH-CAM's gap passes into these energies. This capture is at the level (−1/−2), 1.08 eV above the valence-band top and 0.30 eV below the conduction-band bottom. That isn't among the levels above, since the state at a charge of −1 misses being stable by 0.19 eV where it comes nearest. In that state, with one unpaired electron and 42% of the atoms' spin on one Ga, it has 5 Se at 2.49 to 2.85 Å, where Sb had 5 Se at 2.54 to 2.95 Å, and lies 0.3 Å off the site.", "No run was made at a positive charge, since the search stops where PBEsol shows no level of the defect's own for more holes, so such a state isn't ruled out. That near the conduction-band bottom, and at so high a charge, (0/−2) may not lie in the gap at all, given the error of the correction for the cell's size. Not every starting structure settled in the search for a distortion that traps a hole at a charge of −2, so a lower state at a charge of −1 may have been missed.", "The levels on the other site are only for information, and are from r²SCAN+rVV10's energies in the first supercell, counted from HSE06's valence-band top. On Sb1 it costs 0.18 eV more in mid-gap, and has (0/−2) at 1.04 eV.", "The functionals r²SCAN+rVV10, HSE06 and DD-RSH-CAM agree that this defect can turn negative (an acceptor level), and that it is stable at a charge of 0 and −2. A level counts here however deep it is, and needn't dope the crystal. Further charges may be stable in each. The one level that can be compared is (0/−2): r²SCAN+rVV10, HSE06 and DD-RSH-CAM put it 85%, 88% and 92% of the way up their gaps, and differ by 7% of the gap. These results aren't independent: each hybrid starts from r²SCAN+rVV10's structures and spins and tries no other charge, and r²SCAN+rVV10 takes HSE06's band edges.", "Across a series of dopants on Sb's site in this crystal, r²SCAN+rVV10, HSE06 and DD-RSH-CAM mostly agree on the trend of the levels that all three give as values. Among 8 dopants, 13 pairs of those levels have the same charges and lie at least 5% of the gap apart in some functional, and all three put 12 of these pairs in the same order. That leaves out any level that one of them doesn't settle, on which they may agree less. On whether a dopant can turn positive, negative, both or neither anywhere in the gap, they agree for 10 of the 10 whose stable charges all three give."]}, "run_times": {"this_property": ["Our DFT code, r²SCAN DFPT permittivity and Born charges with their ground state (20 atoms, 40 k-points, 240-point k-mesh for the density and further k-points of its own for the field's response): 6.2 min on 16 vCPUs (AMD EPYC).", "Our DFT code, RPA@r²SCAN dielectric matrix at one q-point with its ground state (20 atoms, 2 k-points, 2,319 empty bands, 100 eV screening cutoff): 1.7 min on 16 vCPUs (AMD EPYC).", "Our DFT code, DD-RSH-CAM single point (20 atoms, 32 k-points): 3.4 min on 32 vCPUs (AMD EPYC).", "Our DFT code, DD-RSH-CAM's screened stand-in single point with band energies (20 atoms, 32 k-points, bands at 4 k-points): 4.3 min on 32 vCPUs (AMD EPYC).", "Our DFT code, r²SCAN single point (20 atoms, 20 k-points): 16 s on 4 vCPUs (AMD EPYC).", "Our DFT code, r²SCAN single point (20 atoms, 84 k-points): 13 s on 16 vCPUs (AMD EPYC).", "Our DFT code, r²SCAN single point with band energies, 3 runs (20 atoms, 20 k-points): from 10 s (bands at 41 k-points) to 18 s (bands at 59 k-points) on 16 vCPUs (AMD EPYC), summing to 44 s.", "Our DFT code, r²SCAN single point with band energies (20 atoms, 32 k-points, bands at 4 k-points): 24 s on 4 vCPUs (AMD EPYC).", "Our DFT code, HSE06 single point with band energies (20 atoms, 32 k-points, bands at 4 k-points): 4.3 min on 32 vCPUs (AMD EPYC).", "Our DFT code, r²SCAN DFPT Γ-point phonons, permittivity and Born charges with their ground state (20 atoms, 40 k-points, 240-point k-mesh for the density and further k-points of its own for the field's response): 8.1 min on 16 vCPUs (AMD EPYC).", "Our DFT code, r²SCAN DFPT Γ-point phonons with their ground state (20 atoms, 162 k-points): 3.9 min on 16 vCPUs (AMD EPYC).", "pydefect, finite-size charge corrections, 24 runs: 2 to 4 s each on 4 vCPUs, summing to 66 s.", "Its runs, timed or not, include those on the perfect crystal, and the semilocal search for the defect's structures."]}}